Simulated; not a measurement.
{"property": "capture of carriers at a defect's level", "host": "α-Al₂O₃", "formula": "Al2O3", "space_group": "R-3c", "defect": "C on a site of Al next to Si on a site of Al", "symbol": "C_Al–Si_Al", "level": "(+3/+2)", "method": "Every value is calculated by DFT, and not measured, in our plane-wave PAW DFT code. Each is under its method's name: the screened hybrid HSE06; DD-r²SCAN, which is r²SCAN with a share of 1/ε∞ = 0.322 of unscreened exact exchange; the middle-range hybrid HISS; or plain r²SCAN, whose gap is too narrow. The cell has 190 sites, on r²SCAN's lattice, with one mean-value k-point and smooth cutoffs centred on 510 eV (HSE06 and HISS) and 540 eV (DD-r²SCAN and r²SCAN). Each charge's start came from a search of many sites, shapes and spins in r²SCAN and HSE06, on an earlier build. HSE06 relaxed those starts. To find two states that a downhill path joins, one charge's structure is then given the other charge and relaxed. Each method relaxed both states at those spins, and followed each along the line through the minima, with closed shells kept unpolarised. Lower electronic states were searched for at both minima's structures, and not at the other points. The points take a looser SCF tolerance than the default, which moved a test's energy by under 0.2 meV. Where the carrier leaves its orbital on the defect, the difference of the two curves is extended as a straight line. Levels have Kumagai and Oba's correction (Phys. Rev. B 89, 195205), and count from that method's own band edges. The ions beyond the cell are added, as a second vibration that a point charge displaces, to the relaxation energies, Huang–Rhys factors, light, barriers and cross-sections. Cross-sections follow Alkauskas, Yan and Van de Walle (Phys. Rev. B 90, 075202), on each method's anharmonic curves. All take HSE06's electron–phonon coupling with the bands within 26 meV of the edge, uncorrected for the cell's charge, and a point charge's Sommerfeld factor at HSE06's harmonic mean mass. That analysis is by our own code. There is no spin–orbit coupling, dispersion term, vibrational entropy or narrowing of the gap by vibrations.", "lab_check": {"result": "This kind missed most of the marks that were set before it was compared with measurements. Only its levels passed. The figures are HSE06's, mostly for Si, Ge and GaN, and no gate oxide or silicon nitride was checked.", "levels": "Passed in HSE06 and DD-r²SCAN, and missed in the other two. 55 of 57 were found, and missed by 0.13 eV on average (10% of the gap), and by up to 0.67. DD-r²SCAN's missed by 0.13, HISS's by 0.18 and r²SCAN's by 0.28. Differences within a host missed by 0.14 eV, which is 90% of their mean size, though those over 0.2 eV had the right sign in 93% of pairs. The only three in oxides (Ga₂O₃ and ZnO) were all about 0.4 eV too shallow (34 to 71% of their depth). HSE06's gaps of GaN and AlN are 8% too narrow, and the other hybrids' 5 to 16% too wide. Oxides' gaps may be further off.", "relaxation_energies": "Missed. 20 were too large by 0.17 eV on average (53% of the measured mean), as an offset and not a factor, and the other hybrids' were larger still. In GaN about 0.07 eV of that comes from how the measured ones are defined. Changes within a host were good to 28%, and those over 0.1 eV had the right sign in 96% of pairs. Ten phonon energies were 37% too low, largely as they leave out the ions beyond the cell.", "light": "Missed. All 16 energies were too low, by 0.45 eV on average (17%; DD-r²SCAN's missed by 12% and HISS's by 11%) and by up to 1.3 in ZnO, though changes over 0.2 eV within a host all had the right sign. Ten widths in GaN were within 11% on average, but their order was unreliable.", "cross_sections": "Missed badly. 30 of 44 got a value. The 16 that release under three times their relaxation energy were off by a median factor of 10, and by up to 10⁵. The other 14 were off by a median factor of about 6,000, and by up to 10¹⁰ or more, nearly all too low, as were all 7 at attractive centres.", "barriers": "Missed. The cross-sections' own had a value for only 11, which missed by 0.02 eV on average, or as much as their size. Of the 16 classical barriers on the curves, 8 were under 0.1 eV, and the rest were 0.12 to 2.3 eV. So a high barrier or a small cross-section here doesn't show that the real capture is slow."}, "known_error": "A random sample, of 69 levels of 25 defects, was repeated in HSE06 in a cell about twice as large, at one k-point. In gaps over 2 eV the levels moved by 0.3% of the gap on average, the relaxation energies by 1.5% of their mean and the barriers by 5% of theirs. In narrower gaps those were 1.3%, 7% and 27%, the last mostly in a few cases. Cross-sections typically moved under twofold, but at worst by over 10⁵ (in Ge). By the later, fuller set of those repeats, about one in nine distances between the minima, and one in seven Huang–Rhys factors, moved by 10% or more. Searching 26 crossings in all coordinates changed their barriers by about 20% of their mean, and lowered 5 by over 0.1 eV. In a small cell, VASP's HSE06 repeated 172 sums of the two relaxation energies to 0.3% of their mean in the wider gaps, and to 0.5% in the narrower. In one more it ended in another electronic state, and was 55% higher. A barrier that rests on an extended curve is rough. Searching 61 defects again, with three times the random moves, found a lower state at 7 of their 183 stable charges (4%).", "definitions": "Q is the mass-weighted distance along the straight line from the higher charge's minimum (x = 0) to the lower's (x = 1). A charge's relaxation energy is its energy at the other's structure above its own minimum. Its phonon energy is from the cell's curvature along Q about that minimum, and its Huang–Rhys factor counts the phonons in its relaxation. A barrier on the curves is the least classical energy at which the two states meet, with the carrier at its band's edge. Tunnelling or a crossing off the line can make a real activation energy far lower, and a repulsive centre's field adds to it. Marcus's is (released − λ)²/4λ, for the mean relaxation energy λ, where the two are within twofold. A capture is inverted if it releases more than the final charge's relaxation energy. Light's energies are vertical ones, between the level and that band's edge. They're given where they lie in the gap and both charges keep the carrier on the defect, and don't show that it glows. A width is at half height, for a Gaussian. It takes one vibration along the line for all those in the cell, and so is narrower than they would give wherever soft and stiff ones both take part. A cross-section is for direct capture by many phonons alone, into one final structure, and is the coefficient over √(3kT/m), with the density-of-states mass. It leaves out capture through excited or hydrogen-like states, other vibrations, Auger capture and light, so a real one can be far larger. The carrier is taken to be in its band, though many oxides trap holes by themselves. A host's atom between the sites, with an empty site beside it, has sometimes just swung aside by about 1 Å, with its bonds whole. A small v is a vacancy.", "notes_with_values_in_HSE06_unless_they_name_another_method": ["Some of these results are doubtful; see the notes after them."], "band_gap_eV": {"HSE06": 8.11, "DD-r²SCAN": 10.15, "HISS": 9.45, "r²SCAN": 7.15}, "level_above_valence_band_eV": {"HSE06": -0.02, "DD-r²SCAN": 1.06, "HISS": 0.49, "r²SCAN": -0.58}, "distance_between_the_minima_u½Å": {"HSE06": 1.54, "DD-r²SCAN": 1.74, "HISS": 1.73, "r²SCAN": 1.13}, "longest_move_of_an_atom_Å": {"HSE06": 0.16, "DD-r²SCAN": 0.18, "HISS": 0.18, "r²SCAN": 0.1}, "part_of_each_relaxation_energy_from_ions_beyond_the_cell_eV": 0.39, "states": [{"charge": 3, "net_spin_μB": 1, "structure_in_HSE06": "One C lies 0.83 Å from a 6-fold site of Al, with 3 O at 1.29 Å. One Si lies on a 6-fold site of Al, with 6 O at 1.75 to 1.95 Å. Those two atoms are 3.41 Å apart.", "relaxation_is_a_rough_one_from_an_extended_curve_in": "HSE06, HISS and r²SCAN", "relaxation_energy_eV": {"HSE06": 1.15, "DD-r²SCAN": 1.58, "HISS": 1.6, "r²SCAN": 0.66}, "phonon_energy_meV": {"HSE06": 57, "DD-r²SCAN": 59, "HISS": 59, "r²SCAN": 42}, "Huang_Rhys_factor": {"HSE06": 17.0, "DD-r²SCAN": 24.0, "HISS": 24.0, "r²SCAN": 10.0}}, {"charge": 2, "net_spin_μB": 0, "structure_in_HSE06": "One C lies 0.86 Å from a 6-fold site of Al, with 3 O at 1.29 Å. One Si lies on a 6-fold site of Al, with 6 O at 1.78 to 1.85 Å. Those two atoms are 3.34 Å apart.", "relaxation_energy_eV": {"HSE06": 1.53, "DD-r²SCAN": 1.78, "HISS": 1.78, "r²SCAN": 1.0}, "phonon_energy_meV": {"HSE06": 66, "DD-r²SCAN": 66, "HISS": 66, "r²SCAN": 64}, "Huang_Rhys_factor": {"HSE06": 21.0, "DD-r²SCAN": 25.0, "HISS": 25.0, "r²SCAN": 13.0}}], "electron_capture": {"reaction": "C_Al–Si_Al(+3) + e⁻ → C_Al–Si_Al(+2)", "centre": "attractive", "energy_released_eV": {"HSE06": 8.13, "DD-r²SCAN": 9.09, "HISS": 8.95, "r²SCAN": 7.73}, "barrier_on_the_curves_eV": {"HSE06": "over 2.5", "DD-r²SCAN": "over 2.5", "HISS": "over 2.5", "r²SCAN": "over 2.5"}, "Marcus's_barrier_eV": {"HSE06": "over 2.5", "DD-r²SCAN": "over 2.5", "HISS": "over 2.5", "r²SCAN": "over 2.5"}, "emitted_light_eV": {"HSE06": 6.6, "DD-r²SCAN": 7.31, "HISS": 7.17, "r²SCAN": 6.73}, "its_width_at_0_K_eV": {"HSE06": 0.81, "DD-r²SCAN": 0.84, "HISS": 0.84, "r²SCAN": 0.74}, "doubts_on_the_cross_section": "In HSE06 the capture releases over three times its relaxation energy, where one vibration gives far too little, and other routes usually take over. An attractive centre often captures much faster through its hydrogen-like states.", "direct_multiphonon_cross_section_at_300_K_cm²": {"HSE06": "under 1e-24", "DD-r²SCAN": "under 1e-24", "HISS": "under 1e-24", "r²SCAN": "under 1e-24"}, "in_HSE06": {"coupling_eV_per_u½Å": 0.012, "coupling_taken_at": "C_Al–Si_Al(+3)", "Sommerfeld_factor_at_300_K": 30.0}}, "hole_capture": {"reaction": "C_Al–Si_Al(+2) + h⁺ → C_Al–Si_Al(+3)", "centre": "repulsive", "energy_released_eV": {"HSE06": -0.02, "DD-r²SCAN": 1.06, "HISS": 0.49, "r²SCAN": -0.58}, "barrier_on_the_curves_eV": {"DD-r²SCAN": 0.05}, "Marcus's_barrier_eV": {"HSE06": 0.35, "DD-r²SCAN": 0.06, "HISS": 0.21, "r²SCAN": 0.6}, "absorbed_light_that_frees_the_carrier_eV": {"HSE06": 1.51, "DD-r²SCAN": 2.84, "HISS": 2.28, "r²SCAN": 0.42}, "doubts_on_the_cross_section": "A point charge overstates the repulsion of so heavy or weakly screened a carrier.", "direct_multiphonon_cross_section_at_300_K_cm²": {"HSE06": "under 1e-24", "DD-r²SCAN": 1.1e-21, "HISS": 5.6e-24, "r²SCAN": "under 1e-24"}, "in_HSE06": {"coupling_eV_per_u½Å": 0.011, "coupling_taken_at": "C_Al–Si_Al(+3)", "Sommerfeld_factor_at_300_K": 5.9e-06}}, "agreement_between_methods": {"the_level_lies": {"outside the gap": "HSE06 and r²SCAN", "in the gap's lower half": "DD-r²SCAN and HISS"}, "the_lower_barrier_on_the_curves_is": {"the hole's": "HSE06, DD-r²SCAN, HISS and r²SCAN"}, "the_electron's_capture_is": {"inverted": "HSE06, DD-r²SCAN, HISS and r²SCAN"}, "the_hole's_capture_is": {"not inverted": "HSE06, DD-r²SCAN, HISS and r²SCAN"}, "range_of_λ_among_the_hybrids_as_percent_of_its_mean": 22}, "atoms_in_HSE06": {"orbital_that_takes_the_carrier": "By Löwdin's projections at x = 0.5 and one k-point, which can make like atoms differ, it has 60% on O9 (mostly p), 12% on O10 (mostly p) and 7% on O7 (mostly p), and 4% on the half of the atoms that is furthest from the defect.", "bonds_and_near_distances_that_change_most_Å_from_+3_to_+2": ["O9–Si1 1.955 → 1.779", "Al2–O11 1.897 → 2.019", "Al2–O9 1.925 → 1.808", "Al3–O7 2.154 → 2.047", "O4–Si1 1.751 → 1.853", "Al1–O12 1.862 → 1.937"], "columns": "atom | place at x = 0, in Å from the defect's middle | move to x = 1, in Å | moments at x = 0 and 1, in μB | Bader charges likewise", "nearest_atoms": ["C1 | -0.01 0.05 1.71 | -0.01 -0.01 0.03 | 0.00 0.00 | 2.39 2.40", "Si1 | 0.01 -0.05 -1.71 | -0.04 0.09 0.10 | 0.01 0.00 | 3.31 3.31", "O1 | 0.63 -1.06 1.74 | 0.00 -0.01 0.01 | 0.00 0.00 | -1.41 -1.41", "O2 | -1.30 0.06 1.69 | -0.01 -0.03 0.06 | 0.01 0.00 | -1.41 -1.41", "O3 | 0.62 1.17 1.71 | -0.01 -0.01 0.04 | 0.00 0.00 | -1.41 -1.41", "O4 | 0.68 -1.38 -2.62 | -0.01 0.02 0.03 | 0.00 0.00 | -1.71 -1.70", "O5 | -0.78 -1.20 -0.63 | 0.00 -0.02 0.02 | 0.02 0.00 | -1.68 -1.69", "O6 | 1.42 0.01 -0.63 | 0.03 0.01 0.02 | 0.00 0.00 | -1.68 -1.69", "O7 | 0.79 1.33 -2.55 | 0.06 0.01 -0.04 | 0.05 0.00 | -1.66 -1.70", "O8 | -1.58 0.13 -2.59 | -0.01 0.01 0.00 | 0.00 0.00 | -1.70 -1.70", "O9 | -0.76 1.40 -0.64 | 0.01 -0.07 0.03 | 0.71 0.00 | -1.06 -1.69", "Al1 | -2.50 1.42 -1.36 | 0.10 0.00 0.03 | 0.01 0.00 | 2.59 2.59", "Al2 | -0.05 2.87 0.38 | -0.05 -0.12 -0.09 | 0.01 0.00 | 2.59 2.59", "O10 | -1.68 2.67 -2.60 | -0.03 0.03 -0.06 | 0.10 0.00 | -1.65 -1.72", "Al3 | 2.40 1.40 -3.98 | -0.03 0.00 0.02 | 0.00 0.00 | 2.59 2.59", "O11 | 0.70 3.95 1.74 | -0.02 -0.02 -0.02 | 0.00 0.00 | -1.72 -1.72", "O12 | -3.85 1.38 -2.63 | 0.01 0.01 0.01 | 0.00 0.00 | -1.73 -1.72"]}, "curves_in_HSE06": {"columns": "x | Q in u½Å | the cell's energy in eV above its own minimum, of C_Al–Si_Al(+3) | of C_Al–Si_Al(+2). Brackets mark a point that the curve leaves out, as one charge's electrons are changing their state there or before it, and a dash one that wasn't obtained.", "points": ["-1.62 | -2.50 | 2.607 | 7.254", "-1.20 | -1.85 | 1.405 | 5.172", "-0.79 | -1.22 | 0.606 | 3.496", "-0.40 | -0.61 | 0.150 | 2.167", "0.00 | 0.00 | 0.000 | 1.136", "0.25 | 0.39 | 0.056 | 0.650", "0.50 | 0.77 | 0.216 | 0.294", "0.75 | 1.16 | 0.446 | 0.075", "1.00 | 1.54 | (0.627) | 0.000", "1.34 | 2.07 | (0.819) | 0.149", "1.69 | 2.60 | (1.276) | 0.613", "2.02 | 3.12 | – | 1.416", "2.36 | 3.64 | – | 2.621"]}, "host_crystal": {"primitive_cell_Å": ["-4.7596 0.0000 0.0000", "2.3798 -4.1219 0.0000", "-2.3798 1.3740 4.3321"], "supercell_matrix": [[-2, -3, -1], [0, 2, -1], [3, 0, -1]], "nearest_image_Å": 12.7, "means_over_directions_in_r²SCAN": {"optical_permittivity": 3.1, "static_permittivity": 10.1, "mean_longitudinal_optical_phonon_meV": 108}, "masses_of_one_band_and_valley_in_HSE06": {"electron": {"density_of_states": 0.38, "harmonic_mean": 0.38}, "hole": {"density_of_states": 2.1, "harmonic_mean": 0.9}}}, "notes_on_the_results": {"notes_with_values_in_HSE06_unless_they_name_another_method": ["This C_Al–Si_Al(+3) lies 0.12 eV above the lowest that was found at that charge, and so is metastable. The level between the two charges' lowest states is at 0.10 eV from the valence band's edge.", "In the search for starts this pair at +3 lay above its separated parts at every Fermi level, so there it isn't bound, and would last only while they can't move.", "In HSE06 and r²SCAN the level lies outside the gap, so one of the two charges would give up its carrier to a band."]}, "run_times": ["HSE06 relaxation and search for lower electronic states in our DFT code, 4 runs (190 atoms): 18 to 42 s each on one H100.", "HSE06 in our DFT code: both charges' relaxations, the points of both curves, and the searches for lower electronic states (190 atoms): 214 s on one H100.", "HSE06 relaxation of the perfect supercell, and band edges in the primitive cell, in our DFT code (190 atoms): 22 s on one H200.", "HSE06 electron–phonon couplings with the band edges in our DFT code (190 atoms): 136 s on one H100.", "DD-r²SCAN in our DFT code: both charges' relaxations, the points of both curves, and the searches for lower electronic states (190 atoms): 196 s on one H100.", "DD-r²SCAN relaxation of the perfect supercell, and band edges in the primitive cell, in our DFT code (190 atoms): 14 s on one H200.", "HISS in our DFT code: both charges' relaxations, the points of both curves, and the searches for lower electronic states (190 atoms): 246 s on one H100.", "HISS relaxation of the perfect supercell, and band edges in the primitive cell, in our DFT code (190 atoms): 28 s on one H200.", "r²SCAN in our DFT code: both charges' relaxations, the points of both curves, and the searches for lower electronic states (190 atoms): 605 s on 32 vCPUs (Intel Xeon 6975P-C).", "r²SCAN relaxation of the perfect supercell, and band edges in the primitive cell, in our DFT code (190 atoms): 12 s on 32 vCPUs (AMD EPYC)."]}